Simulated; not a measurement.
{"formula": "Cs2Cu(SeO4)2", "space_group": "P-1", "property": "relaxed structure and formation energy", "method": {"name": "r²SCAN+U (U = 3 eV on Cu)", "program": "dft", "known_error": "On oxides, oxysalts and halides of mono- and divalent Cu in our tests, each left out of the fit of its elements' energies, it missed measured formation enthalpies by 0.02 eV per atom on average. Its competing phases and elements may have used any of our builds. Put on one zero, their energies agreed within 0.13 meV per atom in nine of ten, but about one magnetic run in fifty ended in another state."}, "notes": ["The hull is built from a list of measured and predicted phases of these elements, in the same method. Most of those were relaxed by a learned potential and then loosely by DFT, which in a few left the potential's cell as it was.", "The energies of the metals with a U, and of O₂, F₂ and Cl₂, each have a shift that is fitted to measured formation enthalpies.", "A label such as O1 counts that element's sites, in the structure's order.", "The formation energy is relative to bcc Cs, Cu's fitted energy, trigonal Se and O₂'s fitted energy.", "Our list of phases has no other structure of this formula, so none was compared.", "Its gap is called direct or indirect in the zone of the magnetic cell, which is twice as large as the crystal's primitive cell and folds its bands.", "In our tests on ten oxides and oxychlorides of divalent Cu, the gap in r²SCAN with a U missed measured ones by 0.4 eV on average, and was from 1.0 too narrow to 0.4 too wide.", "r²SCAN+U can choose the wrong magnetic order, or give one to a crystal that really has none."], "caution": "Some of these results are doubtful; see the notes after them.", "values": {"formation_energy_eV_per_atom": -1.265, "energy_above_hull_meV_per_atom": 0, "band_gap_eV": 2.49, "gap_is_direct": false, "least_direct_gap_eV": 2.51, "density_g_per_cm3": 3.72, "volume_Å3_per_atom": 21.11, "magnetic_order": "antiferromagnetic", "kind_of_order_is_decided_in_this_method": true, "net_moment_μB_per_formula_unit": 0.0, "dimensions_of_bonding": 3, "is_polar": false, "nearest_neighbours_Å": {"Se–O": 1.63, "Cu–O": 1.94, "Cs–O": 2.99}, "neighbours": {"Cs": "8 O at 2.99 to 3.55 Å", "Cu": "4 O (2 at 1.94 and 2 at 1.95 Å) [CuO₄ square, angles 87 to 93°]", "Se": "4 O (2 at 1.63 and 2 at 1.68 Å) [SeO₄ tetrahedron, angles 105 to 114°]", "O1": "1 Se at 1.68 Å, 1 Cu at 1.94 Å (Se–O–Cu 116°) and 1 Cs at 3.24 Å", "O2": "1 Se at 1.63 Å and 3 Cs (1 at 2.99, 1 at 3.08 and 1 at 3.49 Å)", "O3": "1 Se at 1.68 Å, 1 Cu at 1.95 Å (Se–O–Cu 127°) and 2 Cs at 3.40 and 3.55 Å", "O4": "1 Se at 1.63 Å and 2 Cs at 3.03 and 3.10 Å"}, "shortest_distances_of_other_pairs_Å": {"Cs–Se": 3.9}, "lowest_mixture_of_other_formulas": [{"formula": "Cs2SeO4", "space_group": "Pnma", "share_of_atoms": 0.538, "formation_energy_eV_per_atom": -1.646, "structure_is_from": "the Materials Project"}, {"formula": "CuSeO4", "space_group": "Pnma", "share_of_atoms": 0.462, "formation_energy_eV_per_atom": -0.8, "structure_is_from": "the Materials Project"}], "energy_above_that_mixture_meV_per_atom": -10}, "structure": {"cell": {"a": 4.994, "b": 7.964, "c": 7.775, "alpha": 73.24, "beta": 77.82, "gamma": 68.99}, "sites": [["Cs", "2i", 0.3542, 0.3275, 0.2943], ["Cu", "1a", 0, 0, 0], ["Se", "2i", 0.4115, 0.2242, 0.8096], ["O", "2i", 0.2034, 0.1658, 1.0018], ["O", "2i", 0.2666, 0.4395, 0.7088], ["O", "2i", 0.2848, 0.7828, 0.1239], ["O", "2i", 0.463, 0.0846, 0.6803]], "relaxed_in": "r²SCAN+U (U = 3 eV on Cu)", "before_relaxation": {"source": "a guess, made by putting other elements into another crystal's structure, and relaxing or resizing it with learned potentials", "space_group": "P-1", "cell": {"a": 5.123, "b": 7.63, "c": 8.009, "alpha": 73.46, "beta": 87.45, "gamma": 74.5}, "sites": [["Cs", "2i", 0.3006, 0.3335, 0.3014], ["Cu", "1a", 0, 0, 0], ["Se", "2i", 0.4118, 0.2234, 0.8057], ["O", "2i", 0.2232, 0.1713, 0.9813], ["O", "2i", 0.2838, 0.4432, 0.6919], ["O", "2i", 0.2854, 0.7815, 0.1154], ["O", "2i", 0.4319, 0.0769, 0.6897]]}}, "notes_on_the_results": {"notes": ["DFT reaches this structure both by itself and after a learned potential has taken the relaxation's first steps. No distortion of lower symmetry was looked for, except any that an order of spins or orbitals brings, so the crystal may be unstable against one.", "Through its 4 O, Cu shares corners with 4 Se. Through its 4 O, Se shares corners with 2 Cu. That count leaves out Cs.", "Occupations of the d shells' natural orbitals, out of 1 for each spin, with U = 3 eV on Cu: Cu, majority 1.00 × 2, 0.99 × 2, 0.98 and minority 1.00 × 2, 0.99, 0.98, 0.33.", "The electrons with a U may settle in several states, and this is the lowest that a search found in this cell."]}, "run_times": {"relaxation_and_ground_state": ["The learned potential PET-MAD, first guess at the structure, which DFT may not use (13 atoms): 15 s on 4 vCPUs (AMD EPYC).", "r²SCAN+U single point, 7 runs (13 atoms): from 10 s (24 k-points, light settings) to 30 s (40 k-points, spin-polarised) on 4 vCPUs (Intel Xeon), summing to 2.5 min.", "r²SCAN+U single point, 20 runs (spin-polarised): from 5 s (26 atoms, 12 k-points, light settings) to 52 s (26 atoms, 84 k-points) on 16 vCPUs, summing to 5.5 min.", "r²SCAN+U search for the lowest filling of the orbitals, 3 runs (spin-polarised, light settings): from 18 s (13 atoms, 12 k-points) to 31 s (26 atoms, 8 k-points) on 4 vCPUs (Intel Xeon), summing to 67 s.", "r²SCAN+U relaxation, 5 runs (spin-polarised): from 12 s (13 atoms, 24 k-points, 2 steps) to 26 s (26 atoms, 3×3×3 k-mesh, 11 steps) on 16 vCPUs, summing to 1.7 min.", "r²SCAN+U single point with band energies, 2 runs (26 atoms, 84 k-points, spin-polarised): 1.7 min (bands at 108 k-points) and 2.0 min (bands at 83 k-points) on 16 vCPUs (Intel Xeon).", "Together these used 3.2 vCPU-hours."]}}